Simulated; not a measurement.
{"formula": "BiAlO3", "space_group": "C2/c", "property": "effective masses", "method": {"name": "r²SCAN without spin–orbit coupling or phonons, as the bare bands' conductivity masses, averaged over each edge's carriers at 300 K", "program": "The DFT code and BoltzTraP2 26.3.1", "known_error": "Without spin–orbit coupling, masses in compounds of Tl, Pb, Bi, Po or At can be far off, and in our tests on two lead chalcogenides were about four times the measured ones or more."}, "notes": ["A carrier's mass is the harmonic mean over directions.", "The distance to the next band is the least at one k-point, among the states within 0.1 eV of the edge.", "Spin–orbit coupling on its heavy atoms can change the masses markedly.", "Coordinates of k are in the reciprocal axes of the conventional cell.", "The remaining notes are on the crystal's structure and ground state.", "With spin–orbit coupling a gap in r²SCAN is usually too narrow, so it needn't be nearer the real one than the gap without."], "caution": "The crystal's structure or ground state is in some doubt; see the notes after the results.", "values": {"electron_mass_mₑ": 0.33, "electron_masses_by_direction_mₑ": {"along [10−1]": 0.23, "along b": 0.39, "along [101]": 0.48}, "electron_density_of_states_mass_mₑ": 0.34, "effective_density_of_conduction_states_at_300_K_per_cm3": 5e+18, "conduction_bottom_at": "zone-boundary point k = (1, 0, 0)", "distance_to_the_next_conduction_band_eV": 0.96, "hole_mass_mₑ": 1.8, "hole_masses_by_direction_mₑ": {"at 4° from [101]": 1.4, "along b": 1.9, "at 3° from [10−1]": 2.4}, "hole_density_of_states_mass_mₑ": 3.5, "effective_density_of_valence_states_at_300_K_per_cm3": 1.7e+20, "valence_top_at": "near k = (1, 0.19, 0)", "distance_to_the_next_valence_band_eV": 0.03}, "structure": {"cell": {"a": 9.248, "b": 5.395, "c": 9.315, "beta": 108.83}, "sites": [["Bi", "8f", 0.132, 0.2108, 0.6316], ["Al", "4c", 0.25, 0.25, 0], ["Al", "4e", 0, 0.2484, 0.25], ["O", "8f", 0.096, 0.2114, 0.0964], ["O", "8f", 0.1396, 0.0214, 0.8518], ["O", "8f", 0.1453, 0.478, 0.3658]], "relaxed_in": "r²SCAN", "starting_structure": "a calculated one from the Alexandria database"}, "ground_state": {"method": "r²SCAN", "program": "dft", "energy_above_hull_meV_per_atom": 67, "magnetic_order": "none"}, "notes_on_the_results": {"notes": ["The remaining notes are on the crystal's structure and ground state.", "Another structure of this formula, one built by analogy with a form of BiGaO₃, in space group Pcca, lies 21 meV per atom below the crystal.", "Another structure of this formula, a measured one (COD 4002369) in space group R3c, lies 14 meV per atom below the crystal.", "Without spin–orbit coupling, a wide gap in r²SCAN of an oxide of Bi is typically within about 10% of the measured edge of absorption."]}, "run_times": {"this_property": ["r²SCAN single point with band energies, 5 runs (20 atoms, 48 k-points): from 7 s (bands at 78 k-points) to 27 s (bands at 320 k-points) on 16 vCPUs (AMD EPYC), summing to 90 s.", "r²SCAN single point with band energies (20 atoms, 48 k-points, bands at 1 k-point): 10 s on 4 vCPUs (AMD EPYC).", "BoltzTraP2, band interpolation and Boltzmann transport (20 atoms, 5 bands, 597 irreducible k-points): 7 s on 4 vCPUs (AMD EPYC).", "Together these used 25 vCPU-minutes."]}}